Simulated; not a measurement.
{"formula": "FeC4PH12Br4", "space_group": "F-43m", "property": "Bader charges", "method": {"name": "r²SCAN+rVV10, with Bader's analysis of the density", "program": "our DFT code", "known_error": "In our tests on over 100 crystals, our DFT code's and VASP's mean charges of an element differed by 0.01 e in the median, and by about 0.3 e at most, in perchlorates, where our DFT code's match a calculation with all the electrons."}, "notes": ["A Bader charge is not an oxidation state: in a salt it's usually smaller, and in an alloy it also counts how the atoms share the space.", "Our own script averages the atoms' charges, and gives any maximum of the density on a bond between two like atoms of a non-metal or metalloid to those atoms.", "The remaining notes are on the crystal's structure and ground state.", "Without a U, the gap in r²SCAN+rVV10 of a compound with moments on an open d shell can be several times too narrow.", "r²SCAN+rVV10 can choose the wrong magnetic order, or give one to a crystal that really has none."], "structure": {"cell": {"a": 10.947}, "sites": [["Fe", "4a", 0, 0, 0], ["C", "16e", 0.4058, 0.4058, 0.4058], ["P", "4b", 0.5, 0.5, 0.5], ["H", "48h", 0.1515, 0.1515, 0.4638], ["Br", "16e", 0.8763, 0.8763, 0.8763]], "relaxed_in": "r²SCAN+rVV10", "starting_structure": "a calculated one from the Materials Project"}, "values": {"mean_charges_e": {"Fe": 1.34, "C": -0.78, "P": 2.88, "H": 0.09, "Br": -0.54}, "mean_basin_volumes_Å3": {"Fe": 12.5, "C": 13.2, "P": 6.2, "H": 6.4, "Br": 39.5}}, "ground_state": {"method": "r²SCAN+rVV10", "program": "our DFT code", "energy_above_hull_meV_per_atom": 0, "magnetic_order": "antiferromagnetic"}, "notes_on_the_results": {"notes": ["The basins leave out 7% of the cell, where the density is under 0.001 electrons per bohr³."]}, "run_times": {"this_property": ["Our DFT code, r²SCAN+rVV10 single point with Bader charges (44 atoms, 64 k-points, spin-polarised): 37 s on 16 vCPUs (AMD EPYC)."]}}